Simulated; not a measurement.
{"formula": "TeO2", "space_group": "P-1", "property": "electronic permittivity and Born charges", "method": {"name": "HSE06 perturbation theory, with the ions held, on the structure from r²SCAN", "program": "dft", "known_error": "In our tests of HSE06 on 19 crystals without moments, the electronic permittivity was typically 2% from the measured one, and at worst 35% too low."}, "notes": ["The indices and the reflectance, at normal incidence, hold well below the gap and above the vibrations, and the polarisability is by Clausius and Mossotti's relation. A single permittivity is a mean over directions, and the single index and the reflectance follow from the mean electronic permittivity. The principal indices are listed lowest first, and the birefringence is their spread.", "Tensors have x along a and y in the plane of a and b, and a Born tensor is that of the atom at its site's listed position, with a row for each direction of the field. An element's sites are numbered in the structure's order.", "The structure's stability wasn't tested in HSE06.", "The values leave out spin–orbit coupling.", "The remaining notes are on the crystal's structure and ground state.", "The gap in r²SCAN is typically 20 to 30% too narrow, by our tests."], "caution": "Some of these results are doubtful; see the notes after them.", "values": {"electronic_permittivity": 4.37, "refractive_index": 2.09, "principal_refractive_indices": [1.85, 2.161, 2.237], "birefringence": 0.387, "reflectance_below_the_gap": 0.124, "electronic_polarisability_Å3_per_formula_unit": 5.98, "electronic_permittivity_tensor": [[3.73, 0.19, 0.55], [0.19, 4.67, -0.23], [0.55, -0.23, 4.7]], "born_charges_e": [{"site": "Te1", "mean": 3.9, "tensor": [[2.79, 0.65, 0.09], [1.23, 4.44, -1.12], [-0.16, -0.18, 4.48]]}, {"site": "Te2", "mean": 4.68, "tensor": [[4.39, 0.45, 0.86], [0.47, 5.22, 0.06], [1.15, -0.7, 4.45]]}, {"site": "Te3", "mean": 4.81, "tensor": [[3.08, -0.29, 1.69], [-0.93, 5.44, -0.02], [1.67, -0.17, 5.92]]}, {"site": "O1", "mean": -2.18, "tensor": [[-1.63, 0.39, 0.26], [0.34, -3.48, 0.64], [-0.15, 1.14, -1.42]]}, {"site": "O2", "mean": -2.51, "tensor": [[-1.59, -0.19, -0.8], [-0.19, -3.98, 0.72], [-0.91, 1.15, -1.96]]}, {"site": "O3", "mean": -2.24, "tensor": [[-1.91, -0.35, 0.43], [-1.22, -2.44, 1.04], [1.16, 0.28, -2.38]]}, {"site": "O4", "mean": -2.17, "tensor": [[-1.85, 0.53, -0.88], [0.9, -1.84, 0.78], [-1.87, 0.76, -2.84]]}, {"site": "O5", "mean": -1.98, "tensor": [[-1.77, -0.56, 0], [-0.6, -1.8, -0.48], [-0.45, -0.92, -2.36]]}, {"site": "O6", "mean": -2.32, "tensor": [[-1.51, -0.62, -1.66], [0, -1.56, -1.61], [-0.43, -1.37, -3.89]]}]}, "measured": ["Measured on TeO2 (alpha, tetragonal paratellurite, P41212): electronic permittivity 5.38 (single crystal, along c, 300 K, FT-IR reflectance).", "Measured on TeO2 (P41212): refractive index 2.35.", "Measured on TeO2 (phase not stated): refractive index 2.26 (at 633 nm, circularly polarised light).", "Measured on TeO2 (P41212): refractive index 2.26 (at 633 nm).", "Measured on TeO2 (tellurite, Pbca): size of the birefringence 0.35 (single crystal, at 671 nm)."], "structure": {"cell": {"a": 5.794, "b": 7.071, "c": 7.866, "alpha": 73.79, "beta": 93.96, "gamma": 69.18}, "sites": [["Te", "2i", 0.0424, 0.4615, 0.2504], ["Te", "2i", 0.2472, 0.8218, 0.9763], ["Te", "2i", 0.3876, 0.8699, 0.4121], ["O", "2i", -0.0259, 0.8538, 0.1124], ["O", "2i", 0.0949, 0.1718, 0.2648], ["O", "2i", 0.2548, 0.497, 0.0793], ["O", "2i", 0.282, 0.4056, 0.4534], ["O", "2i", 0.3924, 0.9833, 0.6323], ["O", "2i", 0.4647, 0.8177, 0.1709]], "relaxed_in": "r²SCAN", "starting_structure": "a calculated one from the Open Quantum Materials Database"}, "ground_state": {"method": "r²SCAN", "program": "dft", "energy_above_hull_meV_per_atom": 27, "magnetic_order": "none"}, "notes_on_the_results": {"notes": ["Those differ slightly, which adds to the error of any difference between the runs, and can by itself fail a check.", "The field's k-mesh was a little too coarse. So HSE06's response is corrected by two thirds of the change that r²SCAN shows from that mesh to a converged one, since HSE06's electronic permittivity changed by about that share in our tests. Uncorrected, the mean electronic permittivity is 4.30.", "Light that passes straight through the layers has indices of 2.155 and 2.237, which differ by 0.082.", "The remaining notes are on the crystal's structure and ground state.", "The crystal's relaxation moved far from the starting structure.", "The crystal lies 27 meV per atom above another structure of this formula, a measured one (COD 1520934) in space group P2_12_12_1, whose strongest bonds, judged by their lengths, form a three-dimensional network.", "Another structure of this formula, a measured one (COD 1530871) in space group P4_32_12, whose strongest bonds, judged by their lengths, form a three-dimensional network, lies 26 meV per atom below the crystal."]}, "run_times": {"this_property": ["HSE06 single point (18 atoms, 12 k-points): 17 s on 16 vCPUs (Intel Xeon).", "HSE06 DFPT permittivity and Born charges with their ground state (18 atoms, 12 k-points): 9.3 min on 16 vCPUs (Intel Xeon).", "r²SCAN DFPT permittivity and Born charges with their ground state (18 atoms, 12 k-points): 49 s on 16 vCPUs (Intel Xeon).", "r²SCAN DFPT permittivity and Born charges with their ground state (18 atoms, 36 k-points, further k-points of its own for the field's response): 29 s on 16 vCPUs (Intel Xeon).", "Together these used 2.9 vCPU-hours."]}}